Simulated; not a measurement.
{"formula": "CuBr", "space_group": "F-43m", "property": "the thermal expansion, the Grüneisen parameter, and the volume and bulk modulus when warm", "method": {"name": "quasi-harmonic phonons, starting from the crystal as relaxed in r²SCAN", "program": "The DFT code; the learned potential PET-OMAD; the learned potential PET-MAD; the learned potential PET-OMat", "settings": {"functional": "PBEsol", "axes": false}, "run_in": "PBEsol", "by_quantity": ["bulk modulus: PBEsol, Reuss's bound at 300 K, on the crystal relaxed again in that", "Grüneisen parameter, linear thermal expansion: PBEsol, quasi-harmonic to first order, at 300 K, on the crystal relaxed again in that", "heat capacity: PBEsol, quasi-harmonic to first order, at constant pressure, with the electrons' part, if any, at 300 K, on the crystal relaxed again in that", "mean linear thermal expansion: PBEsol, quasi-harmonic to first order, on the crystal relaxed again in that"], "in_general": "Phonons at a few wavevectors are calculated with the crystal pulled and pushed, after relaxing it in the chosen functional. Grüneisen's relation gives the expansion, at the volume of 0 K. Further anharmonicity and magnetic disorder are left out. For 50 simple crystals at 300 K, PBEsol and r²SCAN were typically 5–10% off measurement, and one time in ten a quarter off (Adachi, 2009; Corruccini and Gniewek, 1961; others). The DFT code gives the forces and stresses. Our own scripts take the compliance and the phonons by finite differences, and sum over the modes. Learned potentials, on structures that they relaxed, usually guide the choice of wavevectors and swelling.", "caveats": ["Learned potentials only chose its wavevectors and screened its stability.", "Here the full approximation takes each frequency as a straight line in the strain. In our test on seven cubic crystals, a fifth to a third of its rise over the first-order value came from that simplification.", "This first-order formula was chosen here over the full quasi-harmonic one because it matched measured expansions better, and this crystal may have been among those compared."]}, "caution": "Some of these results are doubtful; see the notes after them.", "values": {"mean_linear_thermal_expansion_at_300_K_by_PBEsol_in_10⁻⁶/K": 11.4, "mean_linear_thermal_expansion_from_300_to_1000_K_by_PBEsol_in_10⁻⁶/K": 11.9, "mean_Grüneisen_parameter_at_300_K_by_PBEsol": 1.0, "thermal_pressure_coefficient_at_300_K_by_PBEsol_in_MPa/K": 1.83, "Reuss_bulk_modulus_at_300_K_by_PBEsol_in_GPa": "52.1 (and 54.9 at 0 K without vibrations)", "heat_capacity_at_constant_pressure_at_300_K_by_PBEsol_in_J/(K·mol_of_atoms)": 24.4, "volume_at_300_K_with_vibrations_by_PBEsol_in_Å³_per_atom": "22.03 (and 21.78 without them)", "mean_linear_thermal_expansion_at_300_K_in_the_full_quasi-harmonic_approximation_by_PBEsol_in_10⁻⁶/K": 12.8, "share_of_the_positive_part_of_the_expansion_at_300_K_that_modes_with_a_negative_Grüneisen_parameter_cancel_by_PBEsol_in_%": 36}, "structure": {"cell": {"a": 5.656}, "sites": [["Cu", "4a", 0, 0, 0], ["Br", "4c", 0.25, 0.25, 0.25]], "relaxed_in": "r²SCAN", "starting_structure": "a measured one from the Crystallography Open Database"}, "notes_on_the_results": {"notes": ["Thermal expansion, quasi-harmonic to first order, in the DFT code with PBEsol, after relaxing the crystal again in that method, to 21.78 Å³ per atom. The phonons are frozen waves at 6 special wavevectors, in supercells of up to 12 atoms, with the crystal pulled and pushed by up to 0.8%. The wavevectors were chosen by the learned potentials PET-OMAD and PET-MAD, which give 9.6 and 12.2 × 10⁻⁶/K for the mean coefficient, on structures that the potentials relaxed and DFT didn't. In our tests such a set typically missed a denser one's mean coefficient by 1%, and one time in ten by 4%.", "At 300 K the mean linear coefficient is 11.4 × 10⁻⁶/K. The mean coefficient is 6.3 at 100 K, 10.4 at 200 K, 11.7 at 400 K, 11.9 at 500 K, 12.0 at 700 K, 12.1 at 1000 K and 12.1 at 1300 K, and averages 11.9 from 300 to 1000 K. The modes and the stiffness are kept as at 0 K, so a real crystal's coefficient usually rises further when hot.", "At 300 K the coefficient is the mean Grüneisen parameter, 1.00, times the heat capacity, 1.83 J/(K cm³), over three times the bulk modulus, 53.6 GPa by Reuss's bound, all at the volume that zero-point motion gives at 0 K. The first two multiply to the thermal pressure coefficient, by which the pressure rises at fixed volume: 1.83 MPa/K. The full quasi-harmonic approximation, which lets the crystal soften as it swells, gives 12.8 × 10⁻⁶/K, and in insulators tends to overshoot. Here the full approximation takes each frequency as a straight line in the strain. In our test on seven cubic crystals, a fifth to a third of its rise over the first-order value came from that simplification.", "The lowest third of the modes, at 42 cm⁻¹ on average and with 62% of their kinetic energy on Cu, have a Grüneisen parameter of −1.65, and add −6.4 × 10⁻⁶/K to the mean coefficient. For the middle third (132 cm⁻¹, 60% on Cu) those are 2.30 and 8.7, and for the highest (169 cm⁻¹, 72% on Br) 2.44 and 9.1. In our test, a finer set of wavevectors typically moved such a parameter by under 0.1, but by up to 0.4, and a frequency by up to 6%.", "Modes with a negative Grüneisen parameter, which stiffen as the crystal swells, take 6.4 × 10⁻⁶/K from the mean coefficient, which is 36% of what the rest adds. They lie at 40 cm⁻¹ on average, with 61% of their kinetic energy on Cu.", "Zero-point motion changes the static crystal's volume by +0.56%, and warming to 300 K by a further +0.61%, which makes 22.03 Å³ per atom. That takes the bulk modulus from the static crystal's 54.9 GPa to 52.1. The heat capacity at 300 K is 24.2 J/(K·mol of atoms) at constant volume, and 24.4 at constant pressure.", "The calculated modes' frequencies follow, in cm⁻¹ at the volume of 0 K, with each one's Grüneisen parameter under an even pressure in brackets. At q = (1/6, 1/6, 1/6), which stands for 7.4% of the zone: 2 × 22 (−1.85), 62 (1.28), 2 × 146 (3.14), 167 (2.23). At L, which stands for 3.7% of the zone: 2 × 34 (−3.03), 112 (1.36), 2 × 156 (3.01), 178 (2.14). At q = (1/2, 1/6, 1/6), which stands for 22.2% of the zone: 38 (−2.12), 42 (−0.97), 96 (1.64), 157 (2.83), 157 (2.99), 170 (2.21). At q = (1/2, 1/2, 1/6), which stands for 22.2% of the zone: 36 (−2.39), 49 (−0.72), 109 (1.57), 157 (2.99), 161 (2.54), 176 (2.34). At q = (5/6, 1/6, 1/6), which stands for 22.2% of the zone: 42 (−2.68), 49 (−1.32), 123 (2.03), 162 (2.00), 167 (2.83), 175 (2.59). At q = (5/6, 1/2, 1/6), which stands for 22.2% of the zone: 45 (−1.81), 53 (−0.56), 121 (1.94), 159 (2.07), 167 (2.77), 178 (2.56). Here q is in the reciprocal axes of the conventional cell.", "In DFT the crystal is stable at the wavevectors that were calculated, near the volume that zero-point motion gives it, and hasn't been tested elsewhere. It is stable throughout the zone in the learned potentials PET-OMAD, PET-MAD and PET-OMat, on structures that the potentials relaxed and DFT didn't. Left out are defects, melting and other changes of phase, and any anharmonicity beyond the modes' shift with strain."], "on_the_method": {"caveats": ["The wavevectors were chosen by the learned potentials PET-OMAD and PET-MAD, which give 9.6 and 12.2 × 10⁻⁶/K for the mean coefficient, on structures that the potentials relaxed and DFT didn't. In our tests such a set typically missed a denser one's mean coefficient by 1%, and one time in ten by 4%.", "For the middle third (132 cm⁻¹, 60% on Cu) those are 2.30 and 8.7, and for the highest (169 cm⁻¹, 72% on Br) 2.44 and 9.1. In our test, a finer set of wavevectors typically moved such a parameter by under 0.1, but by up to 0.4, and a frequency by up to 6%."]}}, "run_times": {"this_calculation": ["PBEsol single point, 13 runs: from 1 s (2 atoms, 6×6×6 k-mesh) to 58 s (4 atoms, 648 k-points) on 4 vCPUs (Intel Xeon), summing to 3.0 min.", "PBEsol single point, 34 runs (12 atoms): from 14 s (216 k-points) to 66 s (6×6×6 k-mesh) on 16 vCPUs (Intel Xeon), summing to 17 min.", "PBEsol relaxation (2 atoms, 432 k-points, 5 steps): 11 s on 4 vCPUs (Intel Xeon).", "The learned potential PET-OMAD, relaxation, and quasi-harmonic phonons in supercells (2-atom unit cell): 18 s on 4 vCPUs (AMD EPYC).", "The learned potential PET-MAD, relaxation, and quasi-harmonic phonons in supercells (2-atom unit cell): 26 s on 4 vCPUs (AMD EPYC).", "The learned potential PET-OMat, relaxation, and quasi-harmonic phonons in supercells (2-atom unit cell): 14 s on 4 vCPUs (AMD EPYC).", "Together these used 4.9 vCPU-hours."]}}